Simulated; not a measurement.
{"formula": "PuRuAsH2", "space_group": "Cmcm", "property": "electric field gradients and quadrupole couplings", "method": {"name": "r²SCAN", "program": "dft", "known_error": "In our tests on 74 crystals, none a known magnet or with a U, 83 quadrupole couplings lay typically 10% from the measured ones, but small ones can be far off, and in four salts with nearly degenerate d orbitals Fe's Mössbauer splittings were mostly 1.6 to 3 times too large."}, "notes": ["The gradients are for atoms at rest. Vzz is the tensor's principal value of largest size. A coupling is the size of eQVzz/h, for the isotope's tabulated quadrupole moment Q (Stone, IAEA, INDC(NDS)-0833, 2021).", "Spin–orbit coupling is left out, which can move the gradients at and beside Pu. In our tests it moved some heavy elements' by next to nothing, and Bi's in Bi₂Se₃ by over half.", "The gradients are those of the magnetic state, whose order, uneven filling of the orbitals or slight distortion can give a site a gradient or an asymmetry that the structure's symmetry forbids. Where it makes a site's atoms differ, the largest is given. An NQR line leaves out the hyperfine field of that order, which would split it.", "Our tests had no ²H.", "The remaining notes are on the crystal's structure and ground state.", "A partly filled 5f shell has several states in r²SCAN, and a calculation can end in one that is up to 0.1 eV per atom above the lowest, with another gap and another ranking of the magnetic orders. In our tests, r²SCAN's volumes for metals with moments on plutonium ran from 6% too small to 10% too large.", "The ground state's moments on plutonium are the spins alone, without the orbital moments that spin–orbit coupling brings. The real moments on plutonium, and their order, may be quite different, and in many such metals they vanish.", "DFT can miss strong correlation in the 5f bands of plutonium, so the real states at the Fermi level may be quite different.", "r²SCAN can give a metal moments that are too large, or that the real one lacks, and can choose the wrong order."], "caution": "Some of these results are doubtful; see the notes after them.", "structure": {"cell": {"a": 3.977, "b": 10.528, "c": 5.939}, "sites": [["Pu", "4c", 0, 0.2923, 0.25], ["Ru", "4a", 0, 0, 0], ["As", "4c", 0, 0.5762, 0.25], ["H", "8f", 0, 0.1593, 0.5645]], "relaxed_in": "r²SCAN", "starting_structure": "a calculated one from the Alexandria database"}, "values": {"sites": {"Pu": {"Vzz_1e21_V_per_m2": null}, "Ru": {"Vzz_1e21_V_per_m2": -9.75, "asymmetry": 0.97, "isotope": "101Ru", "quadrupole_coupling_size_MHz": 108, "highest_NQR_line_MHz": 28.8}, "As": {"Vzz_1e21_V_per_m2": -8.77, "asymmetry": 0.88, "Vzz_axis": "along b", "isotope": "75As", "quadrupole_coupling_size_MHz": 65.9, "highest_NQR_line_MHz": 36.9}, "H": {"Vzz_1e21_V_per_m2": 0.65, "asymmetry": 0.13, "isotope": "2H", "quadrupole_coupling_size_MHz": 0.045, "highest_NQR_line_MHz": 0.035}}}, "ground_state": {"method": "r²SCAN", "program": "dft", "energy_above_hull_meV_per_atom": 0, "magnetic_order": "ferromagnetic"}, "notes_on_the_results": {"notes": ["In 10²¹ V/m², Vzz comes out as +9.36 (asymmetry 0.04) at Pu. That isn't given as a value, since the f shell may be partly filled, and this calculation can't be relied on for which of its orbitals are filled.", "By Löwdin's projections, As's p orbital along the axis of Vzz holds 1.20 electrons, and the two across it 1.12 each on average. These counts move charge from anions to cations, so they compare only between sites with like neighbours, and to about 0.03 electron. In our tests an imbalance of under 0.2 electron followed the gradient poorly.", "At Ru and H, a coarser mesh of k-points may change the gradient by up to a quarter, or by 0.04 × 10²¹ V/m² where it is small.", "Where the asymmetry is near 1, Vzz's sign and axis say little."]}, "run_times": {"this_property": ["r²SCAN single point with electric field gradients, 2 runs (10 atoms, spin-polarised): 1.9 min (1,536 k-points) and 5.4 min (3,240 k-points) on 16 vCPUs (Intel Xeon).", "r²SCAN single point (10 atoms, 800 k-points, spin-polarised): 89 s on 16 vCPUs (Intel Xeon).", "Together these used 2.3 vCPU-hours."]}}